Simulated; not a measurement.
{"formula": "Ag5Br6", "space_group": "C2/m", "property": "optical response and colour of a metal", "method": {"name": "r²SCAN+rVV10", "program": "dft", "known_error": "In our tests on 21 metals, its reflectance near 633 nm missed the measured one by 4 percentage points in the median, but by 19 to 28 in copper, TiN and AuAl₂, and in an earlier test by 38 in VN."}, "notes": ["The spectrum is that of independent particles, without local fields or spin–orbit coupling. The free electrons' damping isn't calculated, but taken as 0.1 eV. The transitions between bands are smeared by 0.1 eV, and their lifetimes, which would smooth peaks and dips, are left out.", "A reflectance is a flat surface's at normal incidence, and the colour is that of its mirror reflection in daylight. They and ε are means over polarisations. The film is free-standing and has that mean ε, and the sunlight is AM1.5G. The sphere is far smaller than the wavelength, and a value for a range is a mean over photon energy. The dip is the lowest clear local minimum from 390 to 750 nm, and its place is only rough.", "r²SCAN+rVV10 puts the filled d bands of Ag too high, so any transitions from them begin too low, in a true metal by some tenths of an eV.", "The lowest plasmon is taken as the first energy at which ε₁ rises through zero with an ε₂ under 2, or under 5 if that zero is sharp. The strongest peak of energy loss can lie far higher."], "caution": "The crystal's structure or ground state is in some doubt; see the notes after the results.", "values": {"unscreened_plasma_energy_of_free_electrons_eV": 1.83, "least_unscreened_plasma_energy_over_polarisations_eV": 0.56, "polarisation_of_plasmon_and_onset": "in the direction in which the crystal conducts best", "lowest_plasmon_eV": 1.56, "interband_onset_eV": null, "width_of_clear_window_above_plasmon_eV": 2.15, "reflectance_percent": {"450 nm": 13, "550 nm": 10, "633 nm": 7, "650 nm": 6}, "permittivity_at_633_nm": {"ε1": 3.0, "ε2": 0.11}, "dip_in_reflectance": {"wavelength_nm": 710, "reflectance_percent": 5}, "interband_ε2": {"0.5 eV": 19, "0.75 eV": 3.1, "1 eV": 0.85, "1.25 eV": 0.28, "1.5 eV": 0.13, "2 eV": 0.06, "3 eV": 0.12, "5 eV": 5.7}, "colour_CIELAB": {"L*": 37, "a*": -3, "b*": -10, "C*": 10}, "sunlight_absorbed_by_an_opaque_piece_percent": 70, "daylight_through_a_10_nm_film_percent": 97, "width_of_hyperbolic_range_eV": 1.02, "absorption_of_a_small_sphere_in_water_um2_per_um3": {"400 to 700 nm": 0.69, "700 to 1350 nm": 20}, "mean_interband_ε2_from_800_to_2500_nm": 2.6}, "structure": {"cell": {"a": 7.075, "b": 11.697, "c": 7.077, "beta": 112.75}, "sites": [["Ag", "2a", 0, 0, 0], ["Ag", "4g", 0, 0.3316, 0], ["Ag", "4h", 0, 0.1689, 0.5], ["Br", "4i", 0.2465, 0, 0.7487], ["Br", "8j", 0.2521, 0.1648, 0.2519]], "relaxed_in": "r²SCAN+rVV10", "starting_structure": "a calculated one from the Alexandria database"}, "ground_state": {"method": "r²SCAN+rVV10", "program": "dft", "energy_above_hull_meV_per_atom": 0, "magnetic_order": "none"}, "notes_on_the_results": {"notes": ["The free electrons' plasma energy is 1.83 eV (2.9 at 56° from c, 1.1 along b and 0.6 at 33° from a). The plasmon is given for light polarised in the direction in which the crystal conducts best. With the transitions between bands, the lowest plasmon lies at 1.56 eV, where that polarisation's ε₁ rises through zero and ε₂, with the free electrons' part, is 0.35.", "Up to 8 eV, the mean ε₂ of the transitions between bands has a local peak of 7.6 at 5.4 eV. For light polarised in the direction in which the crystal conducts best, the ε₂ of the transitions between bands is already over 1 at 0.3 eV, the lowest energy that is looked at, so no onset is given. But it falls under 1 higher up. Counting only energies below 5 eV, it stays there longest from 1.03 eV, and that stretch ends at 3.71 eV. It stays under 1 from the plasmon up to 3.71 eV, which is a clear window of 2.15 eV.", "At 633 nm, by axis, ε is 1.9 + 0.10i along b, 2.0 + 0.18i at 56° from a and 5.0 + 0.03i at 33° from c. Depending on the polarisation, the reflectance runs from 3 to 14%, a contrast of 12 points by the unrounded values.", "Between 0.5 and 5 eV, a small sphere of it in water absorbs with its most prominent peak at 1.25 eV, where its cross-section for each volume is 139 μm² per μm³ and ε is −3.5 + 0.46i for the polarisation that absorbs most. The sphere's plasmon needs ε₁ near −3.5 and a small ε₂.", "From 0.53 eV to 1.55 eV the crystal is hyperbolic: ε₁ is negative for one polarisation and positive for another, and in both larger in size than ε₂. The loss matters least at 1.20 eV, where ε is −4.3 + 0.54i along b and 4.3 + 0.10i at 33° from c. Its lower end is set by the positive ε₁, and just beyond it ε is 1.6 + 1.8i at 33° from c. Its upper end is set by the negative ε₁, and just beyond it ε is −0.13 + 0.20i along b.", "The remaining notes are on the crystal's structure and ground state.", "By the formula's charges, there are holes on its Ag or its anions, which r²SCAN+rVV10 may spread too far. So the real crystal may have moments or a gap, as most other salts with such holes do in our calculations."]}, "run_times": {"this_property": ["r²SCAN+rVV10 single point with independent-particle optics (11 atoms, 216 k-points, 144 bands, k·p interpolation between the k-points): 60 s on 16 vCPUs (Intel Xeon)."]}}